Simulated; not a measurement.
{"formula": "LaPd5Ga7", "space_group": "Imm2", "property": "electric field gradients and quadrupole couplings", "method": {"name": "r²SCAN", "program": "our DFT code", "known_error": "In our tests on 74 crystals, 83 quadrupole couplings of various elements lay typically 10% from the measured ones, and within 25% four times in five, though small ones can be far off."}, "notes": ["The gradients are for atoms at rest. Vzz is the tensor's principal value of largest size. A coupling is the size of eQVzz/h, for the isotope's tabulated quadrupole moment Q (Stone, IAEA, INDC(NDS)-0833, 2021). A site's number counts its element's sites in the structure's order."], "caution": "Some of these results are doubtful; see the notes after them.", "structure": {"cell": {"a": 5.459, "b": 9.174, "c": 8.701}, "sites": [["La", "2a", 0, 0, 0], ["Pd", "2b", 0, 0.5, 0.2797], ["Pd", "8e", 0.2481, 0.2687, 0.7531], ["Ga", "2a", 0, 0, 0.366], ["Ga", "2a", 0, 0, 0.6523], ["Ga", "2b", 0, 0.5, 0.7502], ["Ga", "4d", 0, 0.2977, 0.4941], ["Ga", "4d", 0, 0.3496, 0.0238]], "relaxed_in": "r²SCAN", "starting_structure": "a calculated one from the Alexandria database"}, "values": {"sites": {"La": {"Vzz_1e21_V_per_m2": 6.19, "asymmetry": 0.88, "isotope": "139La", "quadrupole_coupling_size_MHz": 30.8, "highest_NQR_line_MHz": 6.06}, "Pd1": {"Vzz_1e21_V_per_m2": -5.43, "asymmetry": 0.02, "isotope": "105Pd", "quadrupole_coupling_size_MHz": 86.6, "highest_NQR_line_MHz": 26.0}, "Pd2": {"Vzz_1e21_V_per_m2": 3.28, "asymmetry": 0.77, "isotope": "105Pd", "quadrupole_coupling_size_MHz": 52.4, "highest_NQR_line_MHz": 14.4}, "Ga1": {"Vzz_1e21_V_per_m2": 9.71, "asymmetry": 0.7, "Vzz_axis": "along a", "isotope": "69Ga", "quadrupole_coupling_size_MHz": 40.2, "highest_NQR_line_MHz": 21.6}, "Ga2": {"Vzz_1e21_V_per_m2": -10.3, "asymmetry": 0.18, "Vzz_axis": "along c (towards a neighbouring Ga)", "isotope": "69Ga", "quadrupole_coupling_size_MHz": 42.4, "highest_NQR_line_MHz": 21.3}, "Ga3": {"Vzz_1e21_V_per_m2": 8.49, "asymmetry": 0.66, "Vzz_axis": "along c", "isotope": "69Ga", "quadrupole_coupling_size_MHz": 35.1, "highest_NQR_line_MHz": 18.8}, "Ga4": {"Vzz_1e21_V_per_m2": -6.66, "asymmetry": 0.95, "Vzz_axis": "at 38° to its shortest bond (to Pd)", "isotope": "69Ga", "quadrupole_coupling_size_MHz": 27.6, "highest_NQR_line_MHz": 15.7}, "Ga5": {"Vzz_1e21_V_per_m2": 8.26, "asymmetry": 0.33, "Vzz_axis": "along a", "isotope": "69Ga", "quadrupole_coupling_size_MHz": 34.2, "highest_NQR_line_MHz": 17.4}}}, "ground_state": {"method": "r²SCAN", "program": "our DFT code", "energy_above_hull_meV_per_atom": 109, "magnetic_order": "none"}, "notes_on_the_results": {"notes": ["By Löwdin's projections, Ga1's p orbital along the axis of Vzz holds 0.56 electrons, and the two across it 0.78 each on average; Ga2's p orbital along the axis of Vzz holds 0.82 electrons, and the two across it 0.64 each on average; Ga3's p orbital along the axis of Vzz holds 0.63 electrons, and the two across it 0.77 each on average. These counts move charge from anions to cations, so they compare only between sites with like neighbours, and to about 0.03 electron. In our tests such counts followed large changes of a gradient, but not always those of about 10%.", "The gradient at Pd1 and Pd2 is what is left of large parts that cancel. In our repeats of gradients over 0.3 × 10²¹ V/m² that passed our other checks, our DFT code's and VASP's sizes differed by over a quarter at 3 of 36 sites of Pd and 12 of 55 of Pt.", "At La, Pd1 and Pd2, a coarser mesh of k-points may change the gradient by up to a quarter, or by 0.04 × 10²¹ V/m² where it is small.", "Where the asymmetry is near 1, Vzz's sign and axis say little."]}, "run_times": {"this_property": ["Our DFT code, r²SCAN single point with electric field gradients, 2 runs (13 atoms): 31 s (500 k-points) and 40 s (1,008 k-points) on 16 vCPUs (Intel Xeon).", "Our DFT code, r²SCAN single point (13 atoms, 500 k-points): 51 s on 16 vCPUs (Intel Xeon).", "Together these used 33 vCPU-minutes."]}}